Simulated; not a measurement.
{"formula": "La6Ge2Te3S", "space_group": "C2/m", "property": "Bader charges", "method": {"name": "r²SCAN+rVV10, with Bader's analysis of the density", "program": "our DFT code", "known_error": "In our tests on over 100 crystals, our DFT code's and VASP's mean charges of an element differed by 0.01 e in the median, and by about 0.3 e at most, in perchlorates, where our DFT code's match a calculation with all the electrons."}, "notes": ["A Bader charge is not an oxidation state: in a salt it's usually smaller, and in an alloy it also counts how the atoms share the space.", "Our own script averages the atoms' charges, and gives any maximum of the density on a bond between two like atoms of a non-metal or metalloid to those atoms.", "Electrons between the atoms, as in an electride, count as an atom's unless the density has a maximum there.", "The values leave out spin–orbit coupling."], "structure": {"cell": {"a": 19.582, "b": 4.431, "c": 8.992, "beta": 104.97}, "sites": [["La", "4i", 0.1609, 0, 0.5973], ["La", "4i", 0.1723, 0, 0.0686], ["La", "4i", 0.4936, 0, 0.2651], ["Ge", "4i", 0.3357, 0, 0.1716], ["Te", "2a", 0, 0, 0], ["Te", "4i", 0.3338, 0, 0.6665], ["S", "2c", 0, 0, 0.5]], "relaxed_in": "r²SCAN+rVV10", "starting_structure": "a calculated one from the Alexandria database"}, "values": {"mean_charges_e": {"La": 1.56, "Ge": -1.91, "Te": -1.34, "S": -1.52}, "mean_basin_volumes_Å3": {"La": 24.2, "Ge": 36.8, "Te": 42.4, "S": 31.1}}, "ground_state": {"method": "r²SCAN+rVV10", "program": "our DFT code", "energy_above_hull_meV_per_atom": 17, "magnetic_order": "none"}, "run_times": {"this_property": ["Our DFT code, r²SCAN+rVV10 single point with Bader charges (12 atoms, 288 k-points): 32 s on 16 vCPUs (AMD EPYC)."]}}